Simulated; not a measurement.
{"formula": "Rb2PtCl6", "space_group": "Fm-3m", "property": "point defect", "of": {"defect": "interstitial Rb"}, "method": {"name": "r²SCAN+rVV10 supercell at one k-point, searched from several starting structures in PBEsol, corrected for its size, and set against HSE06's band edges", "program": "VASP 6.6.1, with our DFT code for the band edges and the permittivity, and pydefect 0.10.1 for the correction"}, "notes": ["Charges from +1 to −1 were calculated, in a supercell of 54 atoms whose images lie 12.0 Å apart. There, at one mean-value k-point, away from Γ, VASP relaxed six defect structures with PBEsol, and then, with r²SCAN+rVV10, the best at each charge that the defect held. A relaxation stops, often at its first step in the second functional, once it is predicted to gain under 4 meV more in the first or 8 meV in the second, and that gain is counted. One that runs out of steps may have up to 50 meV left. The size correction (after Kumagai and Oba) uses a static permittivity of 5.4.", "Cl₂ is taken as no richer than at 1000 K and 1 bar, and all else is at 0 K.", "Only its likeliest places were calculated, so a lower one may have been missed. Only the nearest neighbours are listed, so longer bonds may be left out. In such a compound of Pt, HSE06's gap may be too wide as well as too narrow, and the levels' depths err with it. The edges' error also passes into the formation energies of charged states, and of those with a shallow or localised carrier.", "The remaining notes are on the crystal's structure and ground state.", "In our tests on compounds of Rh, Ir, Pd, Pt or Au with oxygen or a halogen, the gap in r²SCAN+rVV10 was typically 30 to 50% narrower than HSE06's, which may itself be too wide.", "With spin–orbit coupling a gap in r²SCAN+rVV10 is usually too narrow, so it needn't be nearer the real one than the gap without."], "values": {"host_band_gap_eV": 3.15, "stable_charges": [1, 0], "further_charges_may_be_stable": true, "transition_levels": [{"charges": "+1/0", "above_valence_band_eV": 2.33, "below_conduction_band_eV": 0.82, "kind": "electron localised at the defect"}], "formation_energy_with_fermi_level_at_valence_band_top_eV": {"+1": 0.28, "0": 2.61}, "formation_energy_with_fermi_level_in_mid_gap_eV": 1.85, "growth_for_these_energies": {"favours_the_defect": "most", "chemical_potentials_from_elements_at_0_K_eV": {"Rb": -3.35}, "in_equilibrium_with": ["elemental Pt", "solid RbCl from the Materials Project"]}, "opposite_growth": {"chemical_potentials_from_elements_at_0_K_eV": {"Rb": -3.4}, "in_equilibrium_with": ["Cl₂ gas at 1000 K and 1 bar", "elemental Pt"], "adds_to_formation_energy_eV": 0.05}, "unpaired_electrons": {"+1": 0, "0": 1}, "capture_of_a_carrier": {"charge_before": 0, "captures": "hole", "zero_phonon_line_eV": 2.33, "relaxation_energy_eV": 0.7, "mean_phonon_energy_meV": 31, "huang_rhys_factor": 22.9, "classical_barrier_to_nonradiative_capture_eV": 0.94, "emission_peak_if_radiative_eV": 1.63, "emission_width_at_300_K_eV": 0.47}}, "structure": {"cell": {"a": 9.824}, "sites": [["Rb", "8c", 0.25, 0.25, 0.25], ["Pt", "4a", 0, 0, 0], ["Cl", "24e", 0.2374, 0, 0]], "relaxed_in": "r²SCAN+rVV10", "starting_structure": "a measured one from the Crystallography Open Database"}, "ground_state": {"method": "r²SCAN+rVV10", "program": "our DFT code", "energy_above_hull_meV_per_atom": 0, "magnetic_order": "none"}, "notes_on_the_results": {"notes": ["Aligned by the mean electrostatic potential, HSE06's valence-band top lies 0.74 eV below r²SCAN+rVV10's, and its conduction-band bottom 0.41 eV above r²SCAN+rVV10's, whose gap is 2.01 eV with the supercell's settings. These values leave out spin–orbit coupling, which narrows the ground state's gap by 0.14 eV. Unless it is said below, a deep level stays put while those edges move, so its depth changes by that edge's shift.", "At the level (+1/0) the electron is localised on a single Pt (one with 6 Cl neighbours). Its energy is taken from the orbital that it fills, in the distorted cell with that orbital empty, since r²SCAN would spread it out, and moves with the conduction-band bottom from r²SCAN to HSE06. It isn't known whether the defect can turn negative, since no starting structure put a second electron into the first one's distortion.", "At a charge of +1, it has 6 Cl at 2.82 Å. At a charge of 0 the defect has the localised electron. 49% of its orbital is on one Pt, with 32% in all on two Cl nearby. The Pt's 6 bonds to Cl, of 2.28 to 2.34 Å, lengthen by between 0.01 and 0.21 Å.", "From its element at 0 K, whatever else that would form, it costs 3.35 eV less.", "At a charge of 0 the defect can capture a hole from the valence-band top, which frees 2.33 eV. The atoms then move, by 4.2 amu^½ Å in mass-weighted distance, and give 0.70 eV to phonons, so the emission peaks at 1.63 eV. Of that relaxation, 0.12 eV is the correction for the cell's size, mostly for the ions' polarisation beyond it. The motion and its forces are only those within the cell. By the forces that set off that motion, the phonons' mean energy is 31 meV, and so the Huang–Rhys factor is 23. That makes the band 0.35 eV wide at half its height in the cold, and 0.47 eV at 300 K. The two states' parabolas cross 0.94 eV up, which is the classical barrier to capture without light. Any error in HSE06's gap passes into these energies. Stiff modes rule the phonons' mean energy, so the Huang–Rhys factor is a lower bound. The hole is taken from its band's edge, though by this method it first traps itself in this crystal, by perhaps 0.18 eV, which would lower the zero-phonon line by as much. In our tests in GaN, this method's emission peaks were 0.15 to 0.9 eV too low.", "By this method an electron also traps itself in the perfect crystal, by 0.26 eV, so no more than the rest of its depth binds it to the defect."], "on_the_method": {"known_error": "This sort of defect wasn't checked systematically, but donors' levels deeper than 0.1 eV were 0.4 eV from measured ones on average, and anion vacancies' 0.6 eV; formation energies were 0.5 eV off for Schottky and Frenkel pairs, nearly all in halides, and a like calculation of neutral oxygen vacancies was 0.8 eV off."}}, "run_times": {"this_property": ["Our DFT code, r²SCAN single point, 2 runs (9 atoms): 5 s (4×4×4 k-mesh) and 9 s (6×6×6 k-mesh) on 4 vCPUs (AMD EPYC).", "Our DFT code, r²SCAN single point with band energies, 2 runs (9 atoms, 4×4×4 k-mesh): 6 s (bands at 3 k-points) and 9 s (bands at 20 k-points) on 4 vCPUs (AMD EPYC).", "Our DFT code, HSE06 single point (9 atoms, 4×4×4 k-mesh): 18 s on 16 vCPUs (AMD EPYC).", "Our DFT code, r²SCAN single point with band energies (9 atoms, 5×5×5 k-mesh, bands at 4 k-points): 9 s on 4 vCPUs (AMD EPYC).", "Our DFT code, r²SCAN DFPT Γ-point phonons, permittivity and Born charges with their ground state (9 atoms, 4×4×4 k-mesh, further k-points of its own for the field's response): 18 s on 16 vCPUs (AMD EPYC).", "pydefect, finite-size charge corrections, 9 runs: 2 s each on 4 vCPUs, summing to 18 s.", "Its runs, timed or not, include those on the perfect crystal, and any on an element, but not those behind its hull of competing phases."]}}